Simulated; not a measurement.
{"formula": "Y5In6", "space_group": "Immm", "property": "relaxed structure and formation energy", "method": {"name": "r²SCAN", "program": "dft", "known_error": "On alloys and other crystals with few anions or none in our tests, it missed measured formation enthalpies by 0.05 eV per atom and volumes by 1.5% on average. Its competing phases and elements may have used any of our builds. Put on one zero, their energies agreed within 0.13 meV per atom in nine of ten, but about one magnetic run in fifty ended in another state."}, "notes": ["A learned potential took the relaxation's first steps, and DFT finished it. No distortion of lower symmetry was looked for, except any that an order of spins or orbitals brings, so the crystal may be unstable against one.", "The hull is built from a list of measured and predicted phases of these elements, in the same method. Most of those were relaxed by a learned potential and then loosely by DFT, which in a few left the potential's cell as it was.", "In our tests the cohesive energies of 22 transition metals missed by 0.4 eV per atom on average, and a compound carries its elements' errors in proportion.", "The states at the Fermi level are averaged over about 0.1 eV.", "A label such as Y1 counts that element's sites, in the structure's order.", "The formation energy is relative to hcp Y (ferromagnetic in r²SCAN, unlike the real metal; the moments lower that metal by about 40 meV per Y atom) and tetragonal In.", "Our list of phases has no other structure of this formula, so none was compared."], "structure": {"cell": {"a": 5.262, "b": 7.312, "c": 15.73}, "sites": [["Y", "2a", 0, 0, 0], ["Y", "4i", 0, 0, 0.3218], ["Y", "4j", 0.5, 0, 0.1585], ["In", "4h", 0, 0.2107, 0.5], ["In", "8l", 0, 0.2717, 0.1554]], "relaxed_in": "r²SCAN", "before_relaxation": {"source": "a calculated one from the Alexandria database", "space_group": "Immm", "cell": {"a": 5.271, "b": 7.356, "c": 15.76}, "sites": [["Y", "2a", 0, 0, 0], ["Y", "4i", 0, 0, 0.321], ["Y", "4j", 0.5, 0, 0.1585], ["In", "4h", 0, 0.2111, 0.5], ["In", "8l", 0, 0.272, 0.155]]}}, "values": {"formation_energy_eV_per_atom": -0.521, "energy_above_hull_meV_per_atom": 100, "cohesive_energy_eV_per_atom": 3.7, "band_gap_eV": 0.0, "states_at_fermi_level_per_eV_per_atom": 0.63, "unenhanced_sommerfeld_coefficient_mJ_per_K2_per_mol_of_atoms": 1.49, "density_g_per_cm3": 6.22, "volume_Å3_per_atom": 27.51, "magnetic_order": "none", "dimensions_of_bonding": 3, "is_polar": false, "nearest_neighbours_Å": {"In–In": 3.08, "Y–In": 3.14}, "neighbours": {"Y1": "8 In (4 at 3.15 and 4 at 3.38 Å) and 4 Y at 3.62 Å [cuboctahedron]", "Y2": "8 In (4 at 3.14, 2 at 3.20 and 2 at 3.29 Å) and 4 Y (2 at 3.67 and 2 at 3.68 Å) [distorted anticuboctahedron]", "Y3": "8 In (2 at 3.27, 4 at 3.30 and 2 at 3.37 Å) and 6 Y (2 at 3.62, 2 at 3.67 and 2 at 3.68 Å)", "In1": "5 In (1 at 3.08 and 4 at 3.59 Å) and 6 Y (2 at 3.20, 2 at 3.27 and 2 at 3.38 Å)", "In2": "7 Y at 3.14 to 3.37 Å and 3 In (1 at 3.34 and 2 at 3.59 Å)"}, "lowest_mixture_of_other_formulas": [{"formula": "YIn", "space_group": "Cmcm", "share_of_atoms": 0.636, "formation_energy_eV_per_atom": -0.621, "structure_is_by_analogy": true}, {"formula": "Y3In5", "space_group": "Pnma", "share_of_atoms": 0.364, "formation_energy_eV_per_atom": -0.621, "structure_is_from": "the Materials Project"}], "energy_above_that_mixture_meV_per_atom": 100}, "notes_on_the_results": {"notes": ["The YIn in the mixture lies 17 meV per atom below a measured form, which is in space group Pm-3m (COD 1539397).", "No lower state came from starting with parallel or opposed spins."]}, "run_times": {"relaxation_and_ground_state": ["The learned potential PET-MAD, first guess at the structure, which DFT may not use (11 atoms): 15 s on 4 vCPUs (Intel Xeon).", "r²SCAN single point, 7 runs (11 atoms): from 7 s (120 k-points, light settings) to 33 s (120 k-points, spin-polarised, light settings) on 4 vCPUs, summing to 2.3 min.", "r²SCAN single point, 5 runs: from 10 s (11 atoms, 320 k-points) to 23 s (22 atoms, 64 k-points, spin-polarised, light settings) on 16 vCPUs (AMD EPYC), summing to 84 s.", "r²SCAN relaxation (11 atoms, 135 k-points, 6 steps): 11 s on 16 vCPUs (AMD EPYC).", "r²SCAN single point with band energies (11 atoms, 144 k-points, bands at 136 k-points): 14 s on 16 vCPUs (AMD EPYC).", "Together these used 39 vCPU-minutes."]}}